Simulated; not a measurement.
{"formula": "Pd8Al2Ge", "space_group": "C2/m", "property": "relaxed structure and formation energy", "method": {"name": "r²SCAN", "program": "dft", "known_error": "On alloys and other crystals with few anions or none in our tests, it missed measured formation enthalpies by 0.05 eV per atom and volumes by 1.5% on average. Its competing phases and elements may have used any of our builds. Put on one zero, their energies agreed within 0.13 meV per atom in nine of ten, but about one magnetic run in fifty ended in another state."}, "notes": ["A learned potential took the relaxation's first steps, and DFT finished it. No distortion of lower symmetry was looked for, except any that an order of spins or orbitals brings, so the crystal may be unstable against one.", "The hull is built from a list of measured and predicted phases of these elements, in the same method. Most of those were relaxed by a learned potential and then loosely by DFT, which in a few left the potential's cell as it was.", "In our tests the cohesive energies of 22 transition metals missed by 0.4 eV per atom on average, and a compound carries its elements' errors in proportion.", "The states at the Fermi level are averaged over about 0.1 eV.", "A label such as Pd1 counts that element's sites, in the structure's order.", "The formation energy is relative to fcc Pd (ferromagnetic in r²SCAN, unlike the real metal; the moments lower that metal by about 10 meV per Pd atom), fcc Al and diamond Ge.", "Our list of phases has no other structure of this formula, so none was compared."], "values": {"formation_energy_eV_per_atom": -0.591, "energy_above_hull_meV_per_atom": 33, "cohesive_energy_eV_per_atom": 4.58, "band_gap_eV": 0.0, "states_at_fermi_level_per_eV_per_atom": 0.4, "unenhanced_sommerfeld_coefficient_mJ_per_K2_per_mol_of_atoms": 0.93, "density_g_per_cm3": 9.93, "volume_Å3_per_atom": 14.87, "magnetic_order": "none", "dimensions_of_bonding": 3, "is_polar": false, "nearest_neighbours_Å": {"Pd–Al": 2.43, "Pd–Ge": 2.49}, "neighbours": {"Pd1": "2 Al at 2.57 Å, 1 Ge at 2.58 Å and 9 Pd at 2.76 to 3.15 Å", "Pd2": "3 Al (1 at 2.46 and 2 at 2.63 Å), 1 Ge at 2.49 Å and 8 Pd at 2.76 to 3.07 Å", "Pd3": "3 Al (1 at 2.43 and 2 at 2.65 Å) and 10 Pd at 2.77 to 3.26 Å", "Pd4": "1 Al at 2.49 Å, 2 Ge at 2.54 Å and 10 Pd at 2.76 to 3.19 Å", "Al": "9 Pd at 2.43 to 2.65 Å", "Ge": "8 Pd (2 at 2.49, 4 at 2.54 and 2 at 2.58 Å) [cube]"}, "shortest_distances_of_other_pairs_Å": {"Al–Al": 3.91}, "lowest_mixture_of_other_formulas": [{"formula": "Pd5Al2", "space_group": "Pnma", "share_of_atoms": 0.636, "formation_energy_eV_per_atom": -0.731, "structure_is_by_analogy": true}, {"formula": "Pd3Ge", "space_group": "Pnma", "share_of_atoms": 0.364, "formation_energy_eV_per_atom": -0.439, "structure_is_by_analogy": true}], "energy_above_that_mixture_meV_per_atom": 33}, "structure": {"cell": {"a": 14.347, "b": 4.103, "c": 5.868, "beta": 108.67}, "sites": [["Pd", "4i", 0.0968, 0, 0.4549], ["Pd", "4i", 0.1664, 0, 0.9513], ["Pd", "4i", 0.3059, 0, 0.7162], ["Pd", "4i", 0.474, 0, 0.2267], ["Al", "4i", 0.3143, 0, 0.3095], ["Ge", "2a", 0, 0, 0]], "relaxed_in": "r²SCAN", "before_relaxation": {"source": "a calculated one from the Alexandria database", "space_group": "C2/m", "cell": {"a": 14.112, "b": 4.127, "c": 6.029, "beta": 107.75}, "sites": [["Pd", "4i", 0.0975, 0, 0.4618], ["Pd", "4i", 0.1694, 0, 0.9472], ["Pd", "4i", 0.3166, 0, 0.7325], ["Pd", "4i", 0.4716, 0, 0.2272], ["Al", "4i", 0.3074, 0, 0.3182], ["Ge", "2a", 0, 0, 0]]}}, "notes_on_the_results": {"notes": ["No lower state came from starting with parallel spins."]}, "run_times": {"relaxation_and_ground_state": ["The learned potential PET-MAD, first guess at the structure, which DFT may not use (11 atoms): 16 s on 4 vCPUs (AMD EPYC).", "r²SCAN single point, 2 runs (11 atoms): 13 s (72 k-points, spin-polarised) and 13 s (200 k-points, light settings) on 4 vCPUs (AMD EPYC).", "r²SCAN single point, 3 runs (11 atoms): from 9 s (200 k-points, spin-polarised, light settings) to 12 s (576 k-points) on 16 vCPUs (AMD EPYC), summing to 31 s.", "r²SCAN relaxation (11 atoms, 243 k-points, 11 steps): 22 s on 16 vCPUs (AMD EPYC).", "r²SCAN single point with band energies (11 atoms, 315 k-points, bands at 400 k-points): 16 s on 16 vCPUs (AMD EPYC).", "Together these used 21 vCPU-minutes."]}}